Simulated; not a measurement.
{"property": "core-level binding energies and their shifts (XPS)", "surface": "α-cristobalite SiO₂(101) with 4.9 single silanols per nm²", "species": "AsEt3 (triethylarsine), adsorbed whole. No atom of it is within bonding distance of the surface, and it has no ordinary hydrogen bond.", "structure_from": "r²SCAN+rVV10 in our DFT code relaxed it, after a search with a learned potential. It's the lowest structure found in which the adsorbate stays whole, and its reactions, which may lead lower, weren't searched for. In that functional it lies at -0.71 eV from the clean slab and the free adsorbate.", "series": ["Core levels after adsorption of compounds of As on α-cristobalite SiO₂(101) with 4.9 single silanols per nm², changing the ligands", "Core levels after adsorption of the compounds MEt3 on α-cristobalite SiO₂(101) with 4.9 single silanols per nm², changing the central atom M", "Core levels after adsorption of AsEt3 on the metals, nitrides and oxides that meet in selective deposition, changing the surface"], "slab": "The slab was cut from the bulk crystal, with two sheets of tetrahedra. Its lowest layers are held at the bulk's places, and their cut bonds are capped with H. Its top was annealed with the learned potential PET-MAD-S 1.6, and r²SCAN+rVV10 then chose among several forms. Here its cell has 64 O, 32 Si, 31 H, As and 6 C in all, on 1.63 nm², which makes 0.61 of the added species per nm².", "definition": "A binding energy is the energy that takes one electron out of that atom's core shell, with the other electrons relaxed and the nuclei held, as in the main line of an X-ray photoelectron spectrum (XPS). It counts from the clean face's vacuum level, with the substrate's own lines held where they are on the clean face, as spectra are aligned in practice. A measured spectrum counts from the sample's Fermi level, and so lies several eV lower, so it's the distances between the lines here, the substrate's included, that compare with one. A shift is this line less the other, so that a positive one is a higher binding energy. Its initial-state part is the change in the depth of the shell's Kohn–Sham level without a hole, and its final-state part is the rest, which is negative where the hole is better screened. Satellites, multiplets and vibrations are left out.", "method": "Plane-wave PAW DFT in VASP 6.6.1, in r²SCAN, HSE06 and PBEsol, all on that one structure, with a cutoff of 450 eV, real-space projectors, Gaussian smearing of 0.05 eV, the Γ point, and the Coulomb kernel cut off across the vacuum. The PAW files are O, Si_GW, H, As_GW and C. Each energy is the difference of two self-consistent total energies, with and without the hole (ΔSCF). The hole is spherical and has no spin, and the rest of the core is frozen. The runs have no spin. The electron leaves the slab. Our own classical correction turns the thin slab, with a hole in every cell, into a thick solid with one hole. It treats the hole as a charge in a layered dielectric (after Komsa and Pasquarello, Phys. Rev. Lett. 110, 095505, 2013), whose permittivity is the slab's own answer to a field in r²SCAN. With a hole the bands' fillings are held, with few or no empty bands, so VASP's warnings of too few bands and of their order are expected. The energy is minimised until a step gains under 3 meV, or for at most 16 steps (twice, if those still gain over 30), in PBEsol from the ground state's orbitals, and then in each other functional from the last one's. That aims at the state which grows out of the ground state, though where the hole pulls an empty level down, electrons can drift into it. Charges are Bader's, from critic2, and count the hole's own. They're only a rough guide to a shift, since a hole makes its atom's basin swell, and the border between two atoms of one element moves easily. So a species' gain of Bader electrons overstates what the hole draws from the slab, most of all where its atom is bonded to the surface. A bond here is a distance within about 0.4 Å of the sum of two covalent radii.", "scale": "The calculation gives only differences, so each functional is made to match one measured line of each element, which no shift depends on: As 3d5/2 at 41.7 eV from the Fermi level in arsenic (as given by the X-Ray Data Booklet), with HSE06 made to match r²SCAN on AsH3 gas instead; C 1s at 290.84 eV in CH4 gas (as given by Wang and Chong, 2025); O 1s at 539.9 eV in H2O gas (as given by Ozaki et al., 2016); Si 2p3/2 at 107.1 eV in SiH4 gas (our estimate from the 107.3 eV that Ozaki et al., 2016 give for Si 2p, which we take for the doublet's centre). ", "known_errors": "Our lab check was on OH, water and small molecules on oxides, half of them on TiO₂. r²SCAN missed 14 measured shifts between two lines of one element in one sample by 0.30 eV on average, or 11% of their mean size (HSE06 by 0.31 eV and PBEsol by 0.29 eV), and by 1.1 at most, and had the right sign in 14 of the 14 of 0.2 eV or more. It missed 4 distances between lines of unlike elements by 0.34 eV on average, or 0.16% (HSE06 by 0.26 eV and PBEsol by 0.53 eV), and by 0.5 at most. That met our own marks. It had no case like this one, with such a species on this sort of substrate, so these values' errors may be larger. The scale of As is set in a metallic crystal, and carries over to other materials less well. On such scales r²SCAN's binding energies of gases were off from measurements by -0.1 to +0.1 eV for Sn, -1.2 to -0.3 eV for Ti, -1.1 to -0.3 eV for Cr, +0.3 to +0.4 eV for Fe and +0.2 to +0.9 eV for Co (at most 0.3%), and no other element was tested. A distance between such a line and another element's has that error too, and shifts between like compounds should be surer. On the molecules by which we chose the PAW files, r²SCAN's shifts differed on average from those of all-electron PySCF, whose whole core relaxes, by 0.07 eV for As (3%; 3 molecules; 0.03 eV in the final-state part alone), 0.05 eV for C (1%; 10 molecules; 0.03 eV in the final-state part alone), 0.03 eV for O (2%; 8 molecules; 0.05 eV in the final-state part alone) and 0.18 eV for Si (7%; 6 molecules; 0.11 eV in the final-state part alone). In tests on a few insulators and semiconductors, a line moved by 0.03 eV on average and 0.16 at most with the holes twice as far apart, at the same coverage (21 holes, in PBEsol); by 0.03 eV on average and 0.10 at most with a thicker slab (9 holes, in PBEsol); by 0.01 eV on average and 0.08 at most with a finer k-mesh (15 holes, in PBEsol); by 0.03 eV on average and 0.13 at most with a cutoff of 600 eV and exact projectors (9 holes, in r²SCAN). Between our thin slabs of one compound, the distance of the substrate's own lines from each other varies by up to about 0.4 eV (0.7 in SrTiO₃). No shift of a surface species from a free molecule was checked against measurements, and such a one also has the error of the face's vacuum level. The lines are for this coverage, and include the field of the species in the other cells. In three PBEsol tests outside metals, a quarter of the coverage moved a line by 0.14 to 0.37 eV, or 14 to 27% of the species' change to the vacuum level. A line also depends on its structure: bonds 0.02 Å shorter moved one molecule's Hf 4f by 0.22 eV.", "substrate": {"about": "Its own lines are of a hole on one atom near the clean slab's middle, which is only 4 Å under its outermost atoms, moved by their initial-state shifts to the mean of that element's atoms there.", "binding_energy_eV": {"Si 2p3/2": {"r²SCAN": 108.64, "HSE06": 108.69, "PBEsol": 108.4}, "O 1s": {"r²SCAN": 537.97, "HSE06": 537.95, "PBEsol": 537.94}}, "electronic_permittivity_in_the_slab's_middle_in_r²SCAN": 2.2, "change_of_the_vacuum_level_from_the_clean_face's_in_r²SCAN_eV": -0.42}, "lines": [{"line": "As 3d5/2", "atom": "As1", "which_is": "As in AsEt3 (which has no bond to the surface), bonded to 3 C", "atoms_like_it_with_itself": 1, "bond_lengths_ang": {"C": [1.97, 1.97, 1.97]}, "height_over_the_clean_face's_outermost_heavy_atom_ang": 2.2, "binding_energy_eV": {"r²SCAN": 47.27, "HSE06": 47.32, "PBEsol": 47.27}, "shifts": [{"from": "free AsEt3's As bonded to 3 C", "eV": {"r²SCAN": 0.05, "HSE06": 0.04, "PBEsol": 0.02}, "initial-state_part_in_r²SCAN_eV": 0.72, "final-state_part_in_r²SCAN_eV": -0.67}], "in_r²SCAN": {"bader_charge_without_and_with_the_hole_e": [0.74, 0.5], "species'_gain_of_bader_electrons_with_the_hole": 0.09, "correction_for_the_hole's_images_already_included_eV": 2.31}}, {"line": "C 1s", "atom": "C2", "which_is": "C in AsEt3 (which has no bond to the surface), bonded to 2 H, C and As", "atoms_like_it_with_itself": 3, "bond_lengths_ang": {"H": [1.09, 1.09], "C": [1.52], "As": [1.97]}, "height_over_the_clean_face's_outermost_heavy_atom_ang": 2.8, "binding_energy_eV": {"r²SCAN": 289.97, "HSE06": 289.99, "PBEsol": 290.02}, "shifts": [{"from": "free AsEt3's C bonded to 2 H, C and As", "eV": {"r²SCAN": 0.02, "HSE06": 0.01, "PBEsol": -0.03}, "initial-state_part_in_r²SCAN_eV": 0.58, "final-state_part_in_r²SCAN_eV": -0.56}], "in_r²SCAN": {"bader_charge_without_and_with_the_hole_e": [-0.25, -1.14], "species'_gain_of_bader_electrons_with_the_hole": 0.07, "range_of_the_like_atoms'_initial-state_shifts_from_this_one_eV": [-0.17, 0.01], "correction_for_the_hole's_images_already_included_eV": 2.33}}, {"line": "C 1s", "atom": "C3", "which_is": "C in AsEt3 (which has no bond to the surface), bonded to 3 H and C", "atoms_like_it_with_itself": 3, "bond_lengths_ang": {"H": [1.09, 1.09, 1.09], "C": [1.52]}, "height_over_the_clean_face's_outermost_heavy_atom_ang": 1.7, "binding_energy_eV": {"r²SCAN": 290.15, "HSE06": 290.15, "PBEsol": 290.11}, "shifts": [{"from": "free AsEt3's C bonded to 3 H and C", "eV": {"r²SCAN": -0.32, "HSE06": -0.33, "PBEsol": -0.37}, "initial-state_part_in_r²SCAN_eV": 0.38, "final-state_part_in_r²SCAN_eV": -0.7}], "in_r²SCAN": {"bader_charge_without_and_with_the_hole_e": [0.02, -1.09], "species'_gain_of_bader_electrons_with_the_hole": 0.06, "range_of_the_like_atoms'_initial-state_shifts_from_this_one_eV": [-0.02, 0.07], "correction_for_the_hole's_images_already_included_eV": 2.26}}], "agreement_of_the_functionals": {"shifts_whose_sign_they_agree_on": 1, "shifts_whose_sign_they_disagree_on": 0, "other_shifts_within_0.1_eV_of_zero_in_one_or_more": 2, "their_mean_span": "0.04 eV, or 31% of the shifts' mean size"}, "structure": {"about": "In Å, with z along the outward normal. The atoms with lines are numbered, and the rest of the species and the slab's nearest atoms follow.", "cell_ang": [[12.857, 0.0, 0.0], [-2.052, 12.692, 0.0], [0.0, 0.0, 23.0]], "atoms": ["As1 0.00 0.00 0.00", "C2 0.37 1.83 0.61", "C3 0.45 2.82 -0.54", "C 0.35 -2.47 1.47", "C 0.33 -0.97 1.68", "H 0.49 -3.00 2.42", "H -0.58 -2.83 1.03", "H 1.16 -2.77 0.80", "H 1.27 -0.61 2.11", "H -0.47 -0.68 2.36", "C 2.97 -0.05 -0.28", "C 1.67 -0.41 -0.96", "H 3.09 -0.55 0.68", "H 3.82 -0.35 -0.91", "H 3.06 1.03 -0.12", "H 1.57 0.08 -1.94", "H 1.62 -1.49 -1.15", "H 1.26 2.57 -1.23", "H -0.48 2.83 -1.12", "H 0.62 3.84 -0.17", "H -0.44 2.09 1.30", "H 1.30 1.82 1.19", "H -1.78 -0.39 -1.44", "O 1.31 -3.75 -2.22", "O 3.48 2.43 -2.55", "O 1.68 1.37 -4.22", "H 0.61 5.57 -2.22", "O 2.90 -2.03 -3.55", "H 4.40 2.39 -2.23", "Si 1.61 -3.01 -3.64", "O -0.84 1.22 -3.52", "O -0.29 5.62 -2.56", "Si 3.23 1.73 -4.01", "O 0.31 -2.12 -3.98", "H 3.28 4.89 -2.08", "O 0.34 3.55 -4.12", "O 4.04 0.34 -4.10", "O -2.46 -0.43 -2.15", "H 1.54 -4.68 -2.15", "H -1.22 -3.84 -2.14", "Si 0.21 1.98 -4.49", "Si -0.52 4.92 -4.02"]}, "run_times": ["the ground state of a slab in VASP, in PBEsol and then r²SCAN and then HSE06, with its answer to a field (134 atoms): 1,475 s on 16 vCPUs (Intel Xeon).", "a core hole of a slab in VASP, in PBEsol and then r²SCAN and then HSE06, 3 runs (134 atoms): 693 to 848 s each on 16 vCPUs (AMD EPYC)."]}